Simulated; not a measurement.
{"formula": "C10H16N6O4S", "space_group": "P-1", "property": "band gap", "method": {"name": "HSE06, without phonons or spin–orbit coupling, but for the values that name the coupling", "program": "dft", "known_error": "In our tests on crystals of molecules or rare-gas atoms, HSE06's gap was 2 to 4.6 eV narrower than our G₀W₀'s and 3.8 narrower than one measured band gap, though 0.3 above one edge of absorption."}, "notes": ["HSE06's band edges were sought on its k-mesh, at points where the ground state's bands lie at or near their edges, and where its own levels pointed to a narrower gap. So a place that symmetry doesn't fix is usually taken from those bands, and is only rough.", "Coordinates of k are in the reciprocal axes of the conventional cell."], "caution": "The crystal's structure or ground state is in some doubt; see the notes after the results.", "values": {"band_gap_eV": 4.97, "gap_type": "indirect, but nearly direct", "valence_top_at": "zone-boundary point k = (0.5, 0, −0.5)", "conduction_bottom_at": "near k = (0.41, −0.19, 0.47)", "least_direct_gap_eV": 4.98, "least_direct_gap_at": "zone-boundary point k = (0.5, 0, 0)", "band_gap_with_spin_orbit_eV": 4.97}, "structure": {"cell": {"a": 6.272, "b": 7.152, "c": 15.344, "alpha": 98.71, "beta": 89.93, "gamma": 105.87}, "sites": [["C", "2i", 0.0203, 0.2698, 0.0875], ["C", "2i", 0.0427, 0.2672, 0.4998], ["C", "2i", 0.0197, 0.7906, 0.659], ["C", "2i", 0.0956, 0.4452, 0.8677], ["C", "2i", 0.1232, 0.2654, 0.4151], ["C", "2i", 0.1961, 0.3217, 0.5799], ["C", "2i", 0.187, 0.7863, 0.4911], ["C", "2i", 0.2472, 0.8426, 0.6486], ["C", "2i", 0.2775, 0.6808, 0.9794], ["C", "2i", 0.3319, 0.8405, 0.5645], ["H", "2i", 0.046, 0.2046, 0.2757], ["H", "2i", 0.0795, 0.7843, 0.2239], ["H", "2i", 0.1607, 0.1853, 0.8209], ["H", "2i", 0.1517, 0.432, 0.6283], ["H", "2i", 0.153, 0.0402, 0.0559], ["H", "2i", 0.1691, 0.492, 0.1932], ["H", "2i", 0.1842, 0.1924, 0.6117], ["H", "2i", 0.2519, 0.7846, 0.4255], ["H", "2i", 0.3004, 0.3093, 0.4063], ["H", "2i", 0.2918, 0.2208, 0.1437], ["H", "2i", 0.3685, 0.3794, 0.5633], ["H", "2i", 0.4066, 0.7152, 0.2819], ["H", "2i", 0.4723, 0.8723, 0.0803], ["H", "2i", 0.4599, 0.5072, 0.2738], ["H", "2i", 0.4536, 0.3434, 0.9529], ["H", "2i", 0.5094, 0.8843, 0.557], ["O", "2i", 0.3166, -0.004, 0.8137], ["O", "2i", 0.3673, 0.9566, 0.2816], ["O", "2i", 0.3435, 0.5735, 0.2775], ["O", "2i", 0.4692, 0.7245, 0.7634], ["N", "2i", 0.0616, 0.2744, 0.8145], ["N", "2i", 0.0444, 0.4432, 0.1426], ["N", "2i", 0.1402, 0.7955, 0.975], ["N", "2i", 0.1635, 0.1684, 0.0981], ["N", "2i", 0.2594, 0.5047, 0.9286], ["N", "2i", 0.4431, 0.7422, 0.0397], ["S", "2i", 0.429, 0.9059, 0.7424]], "relaxed_in": "r²SCAN+rVV10", "starting_structure": "a measured one from the Crystallography Open Database"}, "ground_state": {"method": "r²SCAN+rVV10", "program": "dft", "energy_above_hull_meV_per_atom": 116, "band_gap_eV": 4.19, "magnetic_order": "none"}, "notes_on_the_results": {"notes": ["At their nearest, the two edges' k-points lie 0.23 Å⁻¹ apart.", "Spin–orbit coupling doesn't change the gap in r²SCAN on this structure, and so is taken not to change HSE06's.", "The remaining notes are on the crystal's structure and ground state.", "The crystal's relaxation moved far from the starting structure.", "Its volume ends 6% smaller than in the measured structure from which it began. The calculation leaves out thermal and zero-point expansion."]}, "run_times": {"this_property": ["HSE06 single point with band energies (74 atoms, 12 k-points, bands at 8 k-points): 41 s on 32 vCPUs (AMD EPYC).", "r²SCAN single point, 2 runs (74 atoms): 11 s (18 k-points) and 24 s (72 k-points) on 16 vCPUs (AMD EPYC).", "r²SCAN single point with band energies, 2 runs (74 atoms, 18 k-points): 39 s (bands at 83 k-points) and 42 s (bands at 59 k-points) on 16 vCPUs (AMD EPYC).", "r²SCAN+SOC single point with band energies (74 atoms, 18 k-points, with a search for the band edges over many further k-points): 41 s on 16 vCPUs (AMD EPYC).", "Together these used 64 vCPU-minutes.", "Of these, the runs added for a study of the band edges with spin–orbit coupling (methods run: r²SCAN, r²SCAN+SOC) used 42 vCPU-minutes.", "A calculation may also rest on runs that weren't added for it."]}}